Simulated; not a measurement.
{"material": "amorphous GeO₂", "defect": "Si in place of Ge", "method": "These results are calculated by density functional theory, in the hybrid HSE06 unless a key names another functional. The film is modelled by 6 periodic cells, with no surface, which were chosen from 11 for a low energy and a wide gap. First the learned potential PET-MAD-S 1.6 quenched them from the melt at about 60 K/ps, with springs to keep hot anions from pairing. r²SCAN then aged each by keeping whichever of over 100 local disturbances lowered it, and r²SCAN+rVV10 relaxed it to zero stress. Plain r²SCAN then relaxed its atoms once more. Each site is a random Ge atom of a cell. The film only relaxes about the defect, and isn't melted or annealed with it, so an impurity that was there during growth may be bonded otherwise. Our plane-wave PAW DFT code relaxed each charge at fixed volume and spin, first in r²SCAN (500 eV) from distorted starts and from the neighbouring charges' structures, and then in HSE06 (450 eV) from the best of those, at the k-point (¼, ¼, ¼), with Γ too for the band edges. Spin–orbit coupling and zero-point motion are left out. Charged cells have Kumagai and Oba's correction, and vertical levels that of Gake et al., both in our own code, with the film's dielectric constants from perturbation theory in r²SCAN, at Γ in one to three of its cells.", "known_error": "In our tests, mostly on vacancies, H and main-group guests in oxides and nitrides, a site's thermodynamic level in HSE06 moved by 0.05 eV in VASP at the same structures (root mean square), by 0.2 in a cell four times as large, and by 0.2 with 60% more starts, which moved a mean of six sites by 0.1. Most hardly moved, and a few by 1 eV or more. Those starts moved HSE06's vertical levels by 0.4 eV, and formation energies in both HSE06 and r²SCAN by 0.2, apart from two sites in Si₃N₄. Where we compared them, HSE06's gaps of such cells lay from about 1.5 eV under measured ones (SiO₂ and AlN) to about 1 over (Nb₂O₅), so whether a level near an edge is in a real film's gap isn't settled.", "check_against_measurements": "In HSE06, eleven vertical levels in amorphous oxides were 0.9 eV from measured absorption, photoemission and detrapping energies (root mean square), which misses our bar of 0.6, though an absorption also has the attraction that these leave out. The error in a change was 1.2 eV, against 2.1 for predicting none. HSE06's thermodynamic levels in two silicate glasses failed against redox potentials in melts: under 80% of pairs were in order, and changes were worse than predicting none. A melt compensates each charge and these cells don't, and the errors follow the defect's charge, by about 1 eV for each unit.", "definitions": "A level is the Fermi level at which two relaxed charges are equal in energy, whatever barrier lies between them. A vertical level keeps the atoms of its first charge, and has no attraction between electron and hole. Each method's edges are its own highest filled and lowest empty levels of the same cell with nothing added. They can be tail states, and they and the film's own traps can lie on the miscoordinated atoms that a fast quench leaves. U is the level at which a charge gains an electron less that at which it loses one. It is given only at sites where every carrier is on or beside the defect, and the spin on the Si changes in both steps with no bond between anions made or broken, so its mean needn't be the difference of the mean levels. A carrier counts as spread if under about half of it lies in a sphere of 15 atoms' volume. So small a cell can't hold a shallow, hydrogen-like state. A state with no unpaired electron is spin-restricted. Each method has its own state of each charge, which is the lowest that it found, except that one with a spread carrier has to be 0.7 eV lower to count, and one with a carrier trapped elsewhere 0.5 eV. Charges that weren't tried can be lower, as the film itself can trap further carriers. A bond is any contact within 0.45 Å of the covalent radii's sum that no third atom bridges at over 80°. Formation energies have the Fermi level at the method's own valence edge, and exchange atoms with Si and Ge. They leave out what the glass itself gained, where undoing the defect shows a gain. If the Si held all the change, its formal valence would be the charge plus 4.", "charges_tried": ["+1", "0", "−1", "−2"], "sites": 6, "levels": [{"charges": "+1/0", "above_valence_edge_in_hse06_ev": {"mean": 0.45, "standard_deviation": 0.4, "sites": 6}, "below_conduction_edge_in_hse06_ev": {"mean": 4.77, "standard_deviation": 0.45, "sites": 6}, "above_valence_edge_by_site_in_hse06_ev": [-0.03, 0.69, 0.45, 0.98, 0.61, 0.01], "above_valence_edge_where_all_carriers_are_on_or_beside_the_defect_in_hse06_ev": {"mean": -0.01, "standard_deviation": 0.03, "sites": 2}, "above_valence_edge_in_r2scan_ev": {"mean": -0.09, "standard_deviation": 0.18, "sites": 5}, "notes_on_hse06": ["At 4 of the 6 sites a carrier lies mainly on the film's atoms beyond the defect's first neighbours at charge +1, in a trap that the film has anyway or that the defect made.", "At 2 of the 6 sites the spin changes on the atoms beside the Si, and hardly on the Si itself.", "At 1 of the 6 sites it lies below the valence edge, so charge +1 is at best metastable."]}, {"charges": "0/−1", "above_valence_edge_in_hse06_ev": {"mean": 5.42, "standard_deviation": 0.2, "sites": 3}, "below_conduction_edge_in_hse06_ev": {"mean": -0.26, "standard_deviation": 0.21, "sites": 3}, "above_valence_edge_by_site_in_hse06_ev": [null, null, null, 5.27, 5.34, 5.66], "above_valence_edge_in_r2scan_ev": {"mean": 4.36, "standard_deviation": 0.2, "sites": 3}, "notes_on_hse06": ["At 3 of the 6 sites there is no value, as a carrier is spread over the cell at charge −1.", "At 3 of the 6 sites it lies above the conduction edge, so charge −1 is at best metastable.", "At 3 of the 6 sites a carrier lies mainly on the film's atoms beyond the defect's first neighbours at charge −1, in a trap that the film has anyway or that the defect made."]}, {"charges": "−1/−2", "above_valence_edge_in_hse06_ev": {"mean": 4.47, "standard_deviation": 0.31, "sites": 3}, "below_conduction_edge_in_hse06_ev": {"mean": 0.69, "standard_deviation": 0.29, "sites": 3}, "above_valence_edge_by_site_in_hse06_ev": [null, null, null, 4.13, 4.57, 4.72], "above_valence_edge_in_r2scan_ev": {"mean": 3.56, "standard_deviation": 0.27, "sites": 3}, "notes_on_hse06": ["At 3 of the 6 sites there is no value, as a carrier is spread over the cell at charge −1.", "At 3 of the 6 sites a carrier lies mainly on the film's atoms beyond the defect's first neighbours at charge −1 and −2, in a trap that the film has anyway or that the defect made.", "At 1 of the 6 sites neither charge is the lowest anywhere in the gap."]}, {"charges": "0/−2", "above_valence_edge_in_hse06_ev": {"mean": 5.18, "standard_deviation": 0.33, "sites": 6}, "below_conduction_edge_in_hse06_ev": {"mean": 0.04, "standard_deviation": 0.25, "sites": 6}, "above_valence_edge_by_site_in_hse06_ev": [5.67, 5.36, 5.22, 4.7, 4.96, 5.19], "above_valence_edge_in_r2scan_ev": {"mean": 4.19, "standard_deviation": 0.32, "sites": 6}, "notes_on_hse06": ["At all 6 sites a carrier lies mainly on the film's atoms beyond the defect's first neighbours at charge −2, in a trap that the film has anyway or that the defect made.", "At 4 of the 6 sites it lies above the conduction edge, so charge −2 is at best metastable."]}], "vertical_levels": [{"from_charge": "+1", "to_charge": "0", "above_valence_edge_in_hse06_ev": {"mean": 1.62, "standard_deviation": 0.23, "sites": 2}, "below_conduction_edge_in_hse06_ev": {"mean": 3.66, "standard_deviation": 0.4, "sites": 2}, "above_valence_edge_by_site_in_hse06_ev": [1.46, null, null, null, null, 1.78], "notes_on_hse06": ["At 4 of the 6 sites there is no value, as a carrier lay away from the defect, the orbital nearest the gap wasn't the defect's, the changed state wasn't found on it, or a calculation failed. The mean leaves such sites out."]}], "states_in_hse06": [{"charge": "+1", "sites_by_where_its_carriers_lie": {"some trapped elsewhere in the film": 4, "on or beside the defect": 2}, "sites_where_it_is_the_lowest_of_the_charges_tried_somewhere_in_the_gap": 5, "sites_by_unpaired_electrons": {"1": 6}, "sites_by_element_with_most_spin": {"O": 6}, "the_guests_spin_and_bonds_are_of": "the 2 of these sites with no carrier elsewhere", "spin_on_the_added_Si_where_the_state_has_unpaired_electrons": {"mean": -0.01, "standard_deviation": 0.01, "sites": 2}, "bonds_of_the_added_Si": {"O": {"mean_number": 4.0, "mean_length_angstrom": 1.63}}, "formation_energy_in_r2scan_ev": {"mean": -3.59, "standard_deviation": 0.22, "sites": 5}}, {"charge": "0", "sites_where_it_is_the_lowest_of_the_charges_tried_somewhere_in_the_gap": 6, "sites_by_unpaired_electrons": {"0": 6}, "bonds_of_the_added_Si": {"O": {"mean_number": 4.0, "mean_length_angstrom": 1.62}}, "formation_energy_in_r2scan_ev": {"mean": -3.68, "standard_deviation": 0.05, "sites": 6}}, {"charge": "−1", "sites_by_where_its_carriers_lie": {"some spread over the cell": 3, "some trapped elsewhere in the film": 3}, "sites_where_it_is_the_lowest_of_the_charges_tried_somewhere_in_the_gap": 0, "sites_by_unpaired_electrons": {"1": 3}, "sites_by_element_with_most_spin": {"Ge": 3}, "spin_on_the_added_Si_where_the_state_has_unpaired_electrons": {"mean": 0.0, "standard_deviation": 0.0, "sites": 3}, "bonds_of_the_added_Si": {"O": {"mean_number": 4.0, "mean_length_angstrom": 1.62}}, "formation_energy_in_r2scan_ev": {"mean": 0.65, "standard_deviation": 0.21, "sites": 3}}, {"charge": "−2", "sites_by_where_its_carriers_lie": {"some trapped elsewhere in the film": 6}, "sites_where_it_is_the_lowest_of_the_charges_tried_somewhere_in_the_gap": 2, "sites_by_unpaired_electrons": {"0": 6}, "bonds_of_the_added_Si": {"O": {"mean_number": 4.0, "mean_length_angstrom": 1.63}}, "formation_energy_in_r2scan_ev": {"mean": 4.7, "standard_deviation": 0.68, "sites": 6}}], "film": {"cells": 6, "atoms_in_a_cell": {"Ge": 36, "O": 72}, "atoms_of_all_its_cells_by_number_of_bonds_in_r2scan": {"Ge": {"4": 215, "5": 1}, "O": {"2": 431, "3": 1}}, "density_in_r2scan_rvv10_g_per_cm3": 3.62, "static_dielectric_constant_in_r2scan": 5.36, "electronic_dielectric_constant_in_r2scan": 2.6, "gap_in_hse06_ev": 5.22, "gap_in_r2scan_ev": 3.94, "cells_found_to_trap_one_hole_stably_with_nothing_added_in_hse06": "6 of 6", "level_of_that_hole_above_valence_edge_in_hse06_ev": {"mean": 0.5, "standard_deviation": 0.11, "sites": 6}, "cells_found_to_trap_one_electron_stably_with_nothing_added_in_hse06": "1 of 6"}, "run_times": ["a batch of r²SCAN relaxations in our DFT code, 91 runs (108 atoms): 17 to 1,433 s each on 16 vCPUs (AMD EPYC, Intel Xeon).", "a batch of r²SCAN single points in our DFT code, 6 runs (108 atoms): 11 to 20 s each on 16 vCPUs (AMD EPYC).", "a batch of HSE06 relaxations in our DFT code, 42 runs (108 atoms): 90 to 4,065 s each on 16 vCPUs (AMD EPYC).", "a batch of HSE06 single points in our DFT code, 8 runs (108 atoms): 38 to 135 s each on 16 vCPUs (AMD EPYC)."]}